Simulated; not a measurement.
{"formula": "Y2MgFeC", "space_group": "P4/mmm", "property": "surface energy and work function", "of": {"face": "(1 1 0)", "termination": "half a plane of Y, with MgFeC at 1.79 Å beneath it as cut"}, "method": {"name": "r²SCAN on a slab", "program": "dft", "known_error": "In our r²SCAN tests on four faces of Fe and Ni, work functions were 0.25 to 1.0 eV too low, and Fe's mean surface energy matched measurement; other magnets' are untested."}, "notes": ["The slab was started in the crystal's magnetic order, and no other was tried at the face.", "The surface stress is rough: in our test on one face of a metal, it went from 0.8 to 1.9 N/m with the mesh and the thickness.", "The moments are sizes, for each element's outermost atoms, however deep those lie. Each is within a sphere whose radius is about 0.4 of its atom's shortest bond, so a change in that bond at the face changes the value by that alone.", "The cut leaves half of one plane on each side, and a face that ends in a whole plane can have very different values.", "The slab is bare and stoichiometric. A learned potential (PET-OMat) chose its cut and starting positions, from which r²SCAN relaxed it. A reconstruction may have been missed, and no other thickness was tried.", "The remaining notes are on the crystal's structure and ground state.", "r²SCAN puts the magnetic metals Cr, Fe and Co too low in energy beside many of their compounds, so one that has been made can seem unstable, most of all where that element is among its competing phases.", "r²SCAN can give a metal moments that are too large, or that the real one lacks, and can choose the wrong order."], "structure": {"cell": {"a": 5.069, "c": 3.791}, "sites": [["Y", "2e", 0, 0.5, 0.5], ["Mg", "1a", 0, 0, 0], ["Fe", "1c", 0.5, 0.5, 0], ["C", "1d", 0.5, 0.5, 0.5]], "relaxed_in": "r²SCAN", "starting_structure": "a calculated one from the Open Quantum Materials Database", "slab": {"atoms": 30, "thickness_A": 10.8, "surface_cell": {"a": 7.17, "b": 7.58, "gamma": 90.0}}}, "values": {"surface_energy_J_per_m2": 1.36, "work_function_eV": 2.85, "tensile_surface_stress_averaged_over_directions_N_per_m": 0.7, "outer_atoms_move_out_from_slab_middle_A": {"Y": 0.03}, "moment_within_spheres_of_topmost_atoms_μB": {"Fe": 2.17}, "their_moment_within_spheres_in_the_crystal_μB": {"Fe": 2.03}}, "ground_state": {"method": "r²SCAN", "program": "dft", "energy_above_hull_meV_per_atom": 57, "magnetic_order": "antiferromagnetic"}, "notes_on_the_results": {"notes": ["The cut breaks 14.7 Y–Fe (3.16 Å), 14.7 Y–Mg (3.16 Å), 14.7 Y–Y (3.58 Å), 7.4 Mg–Fe (3.58 Å) and 7.4 Y–C (2.53 Å) bonds per nm², for the two new faces together.", "Another cut of this face gives 1.33 J/m², as the mean of its two sides."]}, "run_times": {"this_property": ["The learned potential PET-OMat, first guess at the structure, which DFT may not use (10 atoms): 7 s on 4 vCPUs (Intel Xeon).", "The learned potential PET-OMat, screening and relaxations of candidate slabs, 3 runs (at most 96 atoms): from 46 s (1 face) to 5.3 min (12 faces) on 16 vCPUs, summing to 7.2 min.", "r²SCAN relaxation in a fixed cell, 5 runs (spin-polarised, cell with vacuum): from 2.1 min (30 atoms, 30 k-points, 5 steps) to 4.3 min (30 atoms, 40 k-points, 5 steps) on 16 vCPUs, summing to 16 min.", "r²SCAN single point, 9 runs (spin-polarised): from 13 s (10 atoms, 1,089 k-points) to 8.5 min (30 atoms, 64 k-points, cell with vacuum) on 16 vCPUs, summing to 26 min.", "Together these used 13 vCPU-hours.", "These runs were for 5 cuts of its faces together."]}}